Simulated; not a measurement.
{"formula": "CaGaBi2", "space_group": "P4/nmm", "property": "orbital make-up of the electronic states", "method": {"name": "r²SCAN+rVV10, with Löwdin's projections of the states", "program": "our DFT code", "known_error": "In our tests on 61 crystals, our DFT code and VASP agreed within 0.05 eV on a centre and 1 point on a share nine times in ten, but another choice of orbitals often changes a share by 10 to 60% of itself, and typically moves a centre by 0.1 eV, or by 0.3 for an early metal's d and 0.7 for a metal's p."}, "notes": ["Our DFT code projects the states on free atoms' orbitals, made orthogonal by Löwdin's method, and our own script averages over energy, so counts and shares are approximate.", "A shell's centre is the mean energy of the middle 80% of its filled states, over all its element's atoms, and its marks are the means around their 10% and 90% points. Its count includes its share of the bonds, so a formally empty shell has one too.", "Energies are from the Fermi level, and states are counted down to −17 eV. A shell may have gaps between its marks, so its centre is a mean and needn't be a level. Weight in a distant band can pull a mark far out, and the centre too.", "Densities of states are of both spins, and are converged to about 5%, except beside narrow peaks and in dips. Those at the Fermi level are averaged over about 0.1 eV, so beside a steep edge they take in its tail.", "The rest of the states lies in shells that aren't named, such as most elements' outer s, or in no orbital, as between the atoms. Most metals' empty p shells aren't projected on, so their neighbours' counts and shares take in part of that weight.", "The empty d shell of Ca is projected on for the shares, and not for the counts.", "The d shell of Ca is wide enough to take in part of the neighbours' states, so its weight at the Fermi level can be too high.", "These states are calculated without spin–orbit coupling, which would split Bi 6p."], "values": {"filled_shells": {"Ga 4s": {"electrons_per_atom": 1.4, "centre_eV": -5.81, "lower_mark_eV": -9.4, "upper_mark_eV": -1.3}, "Ga 4p": {"electrons_per_atom": 2.0, "centre_eV": null, "lower_mark_eV": null, "upper_mark_eV": -0.9}, "Bi 6s": {"electrons_per_atom": 1.8, "centre_eV": -10.93, "lower_mark_eV": -12.3, "upper_mark_eV": -5.7}, "Bi 6p": {"electrons_per_atom": 3.5, "centre_eV": -2.73, "lower_mark_eV": -6.0, "upper_mark_eV": -0.8}}, "states_at_the_fermi_level_per_eV_per_atom": 0.34, "mean_states_per_eV_per_atom_in_ranges_from_the_fermi_level": {"−1.5 to 0 eV": 0.44, "−0.3 to 0 eV": 0.35, "0 to 0.3 eV": 0.41, "0 to 1.5 eV": 0.46}, "shares_at_the_fermi_level_percent": {"Bi 6p": 46, "Ga 4p": 17, "Ca 3d": 15, "Ga 4s": 12, "Bi 6s": 5, "the rest": 6}, "states_at_the_fermi_level_per_eV_per_atom_of_its_element": {"Ca 3d": 0.2, "Ga 4s": 0.16, "Ga 4p": 0.23, "Bi 6s": 0.032, "Bi 6p": 0.32}}, "structure": {"origin_choice": 2, "cell": {"a": 4.753, "c": 9.834}, "sites": [["Ca", "2c", 0.25, 0.25, 0.2555], ["Ga", "2a", 0.75, 0.25, 0], ["Bi", "2b", 0.75, 0.25, 0.5], ["Bi", "2c", 0.25, 0.25, 0.8239]], "relaxed_in": "r²SCAN+rVV10", "starting_structure": "a calculated one from the Alexandria database"}, "ground_state": {"method": "r²SCAN+rVV10", "program": "our DFT code", "energy_above_hull_meV_per_atom": 106, "magnetic_order": "none"}, "notes_on_the_results": {"notes": ["Part of Ga 4p lies far down, among the s bands, which pull its lower mark down to −11.5 eV, and can pull its centre too, which comes out at −4.03 eV, so neither is given as a value.", "Within 1.5 eV of the Fermi level the density of states, per eV and atom and averaged over about 0.1 eV, is highest (1.10) at the upper end of that range. Within 1.5 eV of the Fermi level it is lowest (0.30) at −0.70 eV."]}, "run_times": {"this_property": ["Our DFT code, r²SCAN+rVV10 single point with density of states, 2 runs (8 atoms, 256 k-points, 1,372-point k-mesh for the density of states): 28 s each on 16 vCPUs (Intel Xeon).", "Of these, the runs added for the analysis of the shells (methods run: r²SCAN+rVV10) used 7.5 vCPU-minutes.", "Of these, the runs added for the analysis of the Fermi level (methods run: r²SCAN+rVV10) used 7.5 vCPU-minutes.", "A calculation may also rest on runs that weren't added for it."]}}